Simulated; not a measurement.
{"formula": "CeGdCu2O2Se2", "space_group": "P4mm", "property": "effective masses", "method": {"name": "r²SCAN without spin–orbit coupling or phonons, as the bare bands' conductivity masses, averaged over each edge's carriers at 300 K", "program": "The DFT code and BoltzTraP2 26.3.1"}, "notes": ["A carrier's mass is the harmonic mean over directions.", "The distance to the next band is the least at one k-point, among the states within 0.1 eV of the edge.", "The masses are averaged over magnetic domains.", "A density-of-states mass is that of one band with both spins which would hold as many carriers.", "Spin–orbit coupling on its heavy atoms can change the masses markedly.", "The moments are held in their order, which a real crystal may have lost at 300 K. Another order, even of nearly the same energy, can halve or double a heavy mass.", "Values are capped at 50 mₑ. A heavier mass is only rough, and the interpolation's noise can make it far too light.", "Coordinates of k are in the reciprocal axes of the conventional cell.", "The remaining notes are on the crystal's structure and ground state.", "r²SCAN leaves the 4f electron of trivalent Ce at the Fermi level, which can make an insulator a metal. A partly filled 4f shell has several states in r²SCAN, and a calculation can end in one that is up to 0.1 eV per atom above the lowest. r²SCAN binds monovalent Cu in oxides too weakly against divalent Cu and the metal, by about 0.1 eV for each Cu atom in our test against measurement. So it makes Cu₂O unstable against CuO and Cu, though the real one is stable.", "Beside the open 4f shell of trivalent Ce, Eu or Yb, the gap in r²SCAN usually opens at the 4f levels, and was 4 to 8 times too narrow in our tests on five oxides.", "r²SCAN can choose the wrong magnetic order, or give one to a crystal that really has none."], "caution": "Some of these results are doubtful; see the notes after them.", "values": {"electron_mass_mₑ": 1.3, "electron_masses_by_direction_mₑ": {"in the ab plane": 0.88, "along c": "over 50"}, "electron_density_of_states_mass_mₑ": 1.3, "effective_density_of_conduction_states_at_300_K_per_cm3": 3.8e+19, "conduction_bottom_at": "Z", "distance_to_the_next_conduction_band_of_its_spin_eV": 0.41, "distance_to_the_conduction_bottom_of_the_other_spin_eV": 0.32, "hole_mass_mₑ": 20, "hole_masses_by_direction_mₑ": {"in the ab plane": 15, "along c": "over 50"}, "hole_density_of_states_mass_mₑ": 9.2, "effective_density_of_valence_states_at_300_K_per_cm3": 7e+20, "valence_top_at": "near k = (0.11, 0, 0.5)", "distance_to_the_next_valence_band_of_its_spin_eV": 0.99, "distance_to_the_valence_top_of_the_other_spin_eV": 1.02}, "structure": {"cell": {"a": 3.962, "c": 8.763}, "sites": [["Ce", "1a", 0, 0, 0], ["Gd", "1b", 0.5, 0.5, 0.2715], ["Cu", "2c", 0.5, 0, 0.6347], ["O", "2c", 0.5, 0, 0.1427], ["Se", "1a", 0, 0, 0.4609], ["Se", "1b", 0.5, 0.5, 0.8093]], "relaxed_in": "r²SCAN", "starting_structure": "a calculated one from the Open Quantum Materials Database"}, "ground_state": {"method": "r²SCAN", "program": "dft", "energy_above_hull_meV_per_atom": 27, "magnetic_order": "ferrimagnetic", "kind_of_order_is_decided_in_this_method": false}, "notes_on_the_results": {"notes": ["Electrons, whose edge lies at Z: 0.88 mₑ in the ab plane and 150 along c, with a harmonic mean of 1.32. Their density-of-states mass, that of one band with both spins which would hold as many carriers as all their valleys do, is 1.31 mₑ. At the edge's own wavevector, the next band of its spin lies 0.54 eV higher. Among the states within 0.1 eV of the edge, that vertical distance falls to about 0.41 eV. The other spin's edge lies about 0.32 eV higher.", "Holes, whose edge lies at a point near k = (0.11, 0, 0.5): 15.1 mₑ in the ab plane and 55 along c, with a harmonic mean of 19.9. Their density-of-states mass, that of one band with both spins which would hold as many carriers as all their valleys do, is 9.23 mₑ. At the edge's own wavevector, the next band of its spin lies 1.18 eV lower. Among the states within 0.1 eV of the edge, that vertical distance falls to about 0.99 eV. The other spin's edge lies about 1.02 eV lower.", "HSE06 puts the conduction bottom at Γ, so the electrons' masses may differ from these.", "HSE06 puts the valence top at Γ, so the holes' masses may differ from these.", "The gap of these bands, 0.38 eV, is well under HSE06's, 2.36, so their edges may be other states than the real ones, or have other shapes.", "The conduction band may be cerium's 4f, which r²SCAN misplaces.", "The remaining notes are on the crystal's structure and ground state.", "The magnetic order is undecided, since the lowest states are too close to rank with confidence.", "A distortion to a lower symmetry shifts atoms by up to 0.02 Å, which is averaged out in the structure that is given."], "on_the_method": {"known_error": "We have no test on magnets or on bands as narrow as its holes', whose masses depend strongly on the functional, and whose real carriers often hop as small polarons."}}, "run_times": {"this_property": ["r²SCAN single point with band energies, 6 runs (8 atoms, 294 k-points, spin-polarised): from 2.4 min (bands at 1 k-point) to 6.6 min (bands at 186 k-points) on 16 vCPUs, summing to 25 min.", "BoltzTraP2, band interpolation and Boltzmann transport (8 atoms, 4 bands, 525 irreducible k-points): 7 s on 4 vCPUs (Intel Xeon).", "Together these used 6.7 vCPU-hours."]}}